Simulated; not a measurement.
{"material": "amorphous P₁₃Te₇₆Se₁₁", "family": "selector and phase-change alloys", "design": {"base": "Te", "second": "Se", "second_percent": 11, "third": "P", "third_percent": 13, "fourth": null, "fourth_percent": 0}, "nominal_atomic_percent": {"P": 13.0, "Se": 11.0, "Te": 76.0}, "method": "One cell of this glass, which learned potentials quenched from the melt and DFT then relaxed. One cell's values scatter about the glass's. The melts were cooled under a load, which was chosen to bring six trial glasses near their measured densities. So fast a quench leaves more disorder than a real glass has, and the composition may really crystallise or unmix. VASP then calculated the cells in r²SCAN+rVV10 at one k-point, without spin. A cell counts as relaxed if no force is over 0.15 eV/Å. A learned potential proposes how the ions follow a strain or a field, and directions in which it slides are pinned. That can leave one cell's modulus a fifth too high. The moduli are Voigt's averages, an upper bound. Neighbours are counted within 0.4 Å of the sum of their covalent radii but not across four-membered rings, and their means are over the atoms. The mean bond length averages each kind of bond's median. The formation energy is from the elements' crystals and molecules, whose runs had their own cutoff and k-meshes, with no correction. The electrons' responses are plain r²SCAN's. The spectrum is of independent electrons on a finer mesh, with the empty bands raised by HSE06's shift. Tauc's line is fitted where α is 100,000 to 400,000 per cm. The index is at 1550 nm, from that spectrum alone. The index leaves out the defects' absorption, below the Tauc gap or under 0.25 eV in r²SCAN. A nearly gapless cell's index can be a fifth from the others'.", "check_against_measurements": {"summary": "Against measurements on chalcogenide films and glasses, this method's mean error, and its root-mean-square error in a change, were: density 3% low and 4% (32 cases, and 1 with no value); Young's modulus 14% low and 20% (32 cases); index 7% high and 11% (18 cases); dielectric constant κ 4% high and 24% (8 cases, and 2 with no value); Tauc gap 22% low and 29% (27 cases). Over amorphous materials of all sorts, they were 1% high and 2% for 50 bond lengths, and 1% high and 13% for 53 coordination numbers. Between like materials the Tauc gap did no better than predicting no change. There were too few cases to judge dielectric constant κ. No formation energy or thermal conductivity was compared.", "properties": {"density": {"bar": "met", "least_change_taken_as_resolved": "10%"}, "Young's modulus": {"bar": "missed, with an error in a change of 20%, against a bar of 13% and 44% for predicting no change", "least_change_taken_as_resolved": "22%"}, "refractive index": {"bar": "missed, with an error in a change of 11%, against a bar of 3.5% and 22% for predicting no change", "least_change_taken_as_resolved": "13%"}, "mean bond length": {"bar": "missed, with an error in a change of 2.7% among films, against a bar of 2% and 22% for predicting no change", "least_change_taken_as_resolved": "4%"}, "mean coordination number": {"bar": "missed, with an error in a change of 13% (15% among films), against a bar of 10% and 69% for predicting no change", "least_change_taken_as_resolved": "17%"}}, "failed": {"Tauc gap, between like materials": "an error in a change of 29%, against a bar of 9% and 24% for predicting no change"}}, "atoms_in_the_cell": {"P": 12, "Se": 11, "Te": 74}, "density_g_per_cm3": 5.275, "youngs_modulus_gpa": 16.69, "mean_coordination": 2.206, "mean_bond_length_angstrom": 2.679, "formation_energy_ev_per_atom": 0.124, "refractive_index": 4.459, "bulk_modulus_gpa": 14.15, "shear_modulus_gpa": 6.402, "hse06_gap_between_levels_at_gamma_ev": 0.32, "failures": ["It gave no response to a field. Its gap in r²SCAN is under 0.25 eV, which is too narrow for a finite field."], "structure_from_the_learned_potential": {"cubic_cell_side_angstrom": 14.845, "positions_angstrom": {"P": [[12.391, 1.228, 6.461], [4.862, 9.958, 5.009], [3.213, 7.186, 8.504], [1.612, 7.489, 6.985], [1.996, 4.071, 7.795], [4.644, 2.548, 4.722], [0.453, 5.624, 7.386], [13.053, 7.996, 7.337], [11.364, 2.232, 8.191], [12.731, 5.19, 9.601], [12.124, 7.646, 3.857], [0.07, 5.763, 9.589]], "Se": [[3.371, 11.551, 4.295], [5.454, 9.051, 2.994], [6.623, 11.435, 5.054], [12.55, 4.134, 7.581], [0.185, 8.848, 8.186], [1.065, 3.719, 9.892], [4.827, 6.521, 7.162], [3.618, 9.435, 8.97], [12.884, 9.707, 3.995], [12.412, 13.853, 6.913], [11.868, 7.257, 9.169]], "Te": [[11.692, 3.933, 13.267], [11.785, 10.136, 7.065], [4.182, 11.338, 12.131], [10.592, 1.646, 4.728], [8.721, 4.951, 9.378], [1.774, 1.72, 2.307], [7.513, 8.804, 8.067], [12.752, 1.44, 10.139], [4.841, 5.974, 11.835], [2.064, 0.27, 11.254], [4.478, 12.64, 14.561], [8.263, 13.452, 12.465], [1.585, 8.427, 2.431], [0.412, 10.876, 11.382], [9.351, 14.205, 9.922], [10.824, 0.483, 0.919], [14.52, 13.453, 5.38], [7.314, 0.818, 8.492], [7.622, 12.133, 0.543], [14.082, 8.788, 14.643], [3.962, 3.548, 12.961], [11.181, 10.66, 9.756], [14.12, 12.513, 9.508], [1.525, 12.824, 7.895], [7.471, 5.533, 12.714], [13.263, 13.525, 2.808], [6.059, 12.548, 7.277], [4.973, 0.029, 4.547], [10.456, 12.021, 1.073], [10.937, 11.921, 12.854], [7.668, 2.188, 14.249], [14.337, 6.397, 3.859], [10.137, 6.066, 5.574], [7.077, 2.891, 10.318], [8.558, 8.493, 2.466], [7.993, 4.682, 6.703], [1.094, 10.322, 4.362], [5.182, 2.736, 7.168], [12.883, 13.951, 13.081], [5.821, 9.004, 10.214], [3.706, 8.302, 13.854], [0.776, 5.095, 13.022], [1.167, 2.12, 6.382], [8.941, 14.306, 4.929], [5.185, 3.629, 0.826], [9.231, 8.628, 5.181], [4.355, 13.665, 10.611], [14.02, 2.658, 1.746], [8.795, 9.516, 12.04], [1.168, 13.72, 2.423], [10.845, 3.332, 1.01], [1.77, 7.505, 11.988], [4.943, 0.179, 1.836], [2.61, 10.405, 0.593], [10.604, 1.657, 11.822], [3.095, 0.573, 7.657], [12.871, 8.566, 12.14], [6.023, 0.512, 12.609], [7.227, 9.494, 14.346], [0.065, 12.247, 13.84], [8.047, 0.455, 1.573], [2.252, 0.848, 14.031], [3.537, 5.694, 4.578], [10.424, 7.286, 12.641], [6.059, 6.488, 3.706], [11.009, 7.313, 1.596], [13.524, 3.768, 4.325], [6.758, 3.434, 3.682], [10.478, 12.193, 4.026], [8.477, 11.453, 8.531], [2.746, 4.848, 1.912], [14.656, 2.053, 13.484], [6.778, 6.016, 0.566], [13.942, 6.053, 0.237]]}}, "structure_relaxed_by_dft": {"cubic_cell_side_angstrom": 14.982, "positions_angstrom": {"P": [[12.685, 1.226, 6.355], [4.836, 10.234, 4.855], [3.017, 7.363, 8.759], [1.607, 7.602, 7.054], [1.98, 4.202, 7.586], [4.67, 2.471, 4.765], [0.393, 5.767, 7.42], [13.149, 7.945, 7.504], [11.734, 2.087, 8.195], [13.017, 5.069, 9.689], [12.32, 7.9, 4.011], [0.166, 5.777, 9.641]], "Se": [[3.458, 11.726, 3.785], [5.252, 9.028, 2.972], [6.675, 11.581, 4.81], [12.71, 4.127, 7.629], [0.109, 9.008, 8.129], [1.443, 3.887, 9.841], [4.694, 6.374, 7.599], [3.632, 9.561, 9.098], [13.146, 9.885, 4.504], [12.771, 13.99, 6.834], [12.139, 7.153, 9.438]], "Te": [[11.736, 3.827, 13.166], [11.94, 10.182, 7.414], [4.448, 11.876, 11.91], [10.684, 1.651, 4.83], [9.293, 4.711, 9.54], [1.719, 2.429, 2.423], [7.391, 8.8, 8.128], [13.255, 1.469, 10.103], [4.981, 5.457, 11.757], [1.591, 0.085, 11.766], [4.6, 12.879, 14.451], [8.508, 13.467, 12.311], [1.526, 8.482, 2.117], [0.492, 10.734, 11.408], [9.743, 14.151, 9.867], [10.818, 0.042, 0.774], [14.857, 13.484, 5.389], [7.654, 0.637, 8.63], [7.458, 12.386, 0.404], [14.258, 8.777, 14.893], [3.884, 3.212, 13.178], [10.668, 10.169, 9.863], [14.708, 12.988, 9.956], [1.565, 12.633, 7.989], [7.416, 5.418, 13.057], [13.452, 13.835, 2.863], [6.07, 12.731, 7.008], [4.586, 14.952, 4.379], [10.402, 12.139, 1.246], [10.849, 11.773, 12.811], [7.838, 2.332, 14.553], [14.446, 6.568, 3.963], [10.257, 6.187, 5.662], [7.466, 2.804, 10.348], [8.788, 8.781, 2.737], [8.129, 5.108, 7.052], [1.165, 10.47, 4.058], [5.25, 2.529, 7.207], [13.063, 13.651, 13.057], [5.743, 8.777, 10.367], [3.824, 8.297, 13.715], [0.852, 5.126, 13.055], [1.016, 2.187, 6.407], [9.096, 14.418, 5.218], [5.508, 3.636, 1.28], [9.436, 8.823, 5.451], [4.014, 14.34, 10.671], [13.862, 2.873, 1.722], [8.523, 9.282, 12.376], [0.949, 13.643, 1.703], [10.963, 3.137, 0.744], [1.669, 7.615, 12.106], [4.865, 0.441, 1.694], [3.026, 10.36, 0.435], [10.962, 1.458, 11.68], [3.062, 0.747, 7.658], [12.729, 9.25, 12.424], [5.808, 1.108, 12.864], [7.145, 9.587, 14.771], [0.225, 12.063, 13.986], [8.056, 0.321, 1.553], [1.925, 0.956, 14.73], [3.849, 5.87, 5.14], [10.546, 7.526, 13.085], [6.191, 6.812, 3.971], [11.339, 8.098, 1.642], [13.473, 4.006, 4.294], [6.842, 3.304, 3.829], [10.694, 12.461, 4.081], [8.206, 11.459, 8.462], [2.922, 4.905, 2.054], [14.533, 2.102, 13.721], [6.732, 6.207, 0.678], [13.888, 6.087, 0.039]]}}, "run_times": ["melt and quench on a learned NEP in LAMMPS, and an anneal on PET-MAD-S 1.6, 6 runs (97 to 103 atoms): 612 to 913 s each on 4 vCPUs (Intel Xeon).", "r²SCAN+rVV10 relaxation in VASP, 6 runs (97 to 103 atoms): 1,241 to 5,869 s each on 16 vCPUs (AMD EPYC, Intel Xeon).", "a step, with no result, 4 runs: 120 to 146 s each on 16 vCPUs (AMD EPYC).", "r²SCAN+rVV10 elastic constants in VASP, 6 runs (97 to 103 atoms): 1,254 to 2,694 s each on 16 vCPUs (AMD EPYC, Intel Xeon).", "HSE06 levels in VASP, 4 runs (97 to 103 atoms): 192 to 396 s each on 16 vCPUs (AMD EPYC, Intel Xeon).", "r²SCAN optical spectrum in VASP, 4 runs (97 to 103 atoms): 498 to 1,045 s each on 16 vCPUs (AMD EPYC, Intel Xeon)."]}